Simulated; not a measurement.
{"formula": "HfMn4Ge6", "space_group": "Fmm2", "property": "magnetic moments under pressure", "method": {"name": "r²SCAN, from cells of slightly less and more volume with the shape and atoms relaxed, at 0 K", "program": "dft", "known_error": "In our tests of r²SCAN on three strongly magnetic metals, the net moment's fall with pressure was within 12% of the measured one in two of them, but three times too small in YFe₂, and in 29 crystals whose d ln m/d ln V was 1 or more, another meta-GGA found no magnetic order in half, and typically differed by a factor of two in the rest."}, "notes": ["r²SCAN can give V, Cr or Mn moments that are too large, or that the real metal lacks, and may then make it far too soft. In one test, on ten metals in which a third or more of the atoms were of those elements and had at least 1 μB, three bulk moduli were 24 to 43% below the measured ones, and the rest within 18%.", "The values leave out spin–orbit coupling.", "The remaining notes are on the crystal's structure and ground state.", "r²SCAN can give a metal moments that are too large, or that the real one lacks, and can choose the wrong order."], "caution": "Some of these results are doubtful; see the notes after them.", "structure": {"cell": {"a": 8.861, "b": 8.932, "c": 8.819}, "sites": [["Hf", "4a", 0, 0, 0], ["Mn", "8c", 0, 0.1716, 0.451], ["Mn", "8d", 0.1702, 0, 0.5962], ["Ge", "8b", 0.25, 0.25, 0.0144], ["Ge", "8c", 0, 0.1846, 0.7281], ["Ge", "8d", 0.1688, 0, 0.3051]], "relaxed_in": "r²SCAN", "starting_structure": "a guess, made by putting other elements into a known structure and scaling its cell"}, "values": {"log_moment_slope_with_log_volume": 2.47, "hydrostatic_bulk_modulus_GPa": 96.2}, "ground_state": {"method": "r²SCAN", "program": "dft", "energy_above_hull_meV_per_atom": 260, "magnetic_order": "antiferromagnetic"}, "notes_on_the_results": {"notes": ["With 2% less and more volume (steps of 0.02 in ln V), and the shape and atoms relaxed, in the same magnetic order, the pressure changes by +2.12 and −1.72 GPa, which is a bulk modulus of 96.2 GPa. Each 1% of volume changes a by 0.38%, b by 0.33% and c by 0.28%.", "The integral of the spin density's size, which is 0.96 μB per atom, changes by −4.70% when squeezed and by +5.17% when stretched, so d ln m/d ln V is 2.47.", "Its elastic constants didn't settle whether the structure is mechanically stable, and these results are for it with its symmetry kept.", "The remaining notes are on the crystal's structure and ground state.", "The crystal's relaxation began in space group I-42m with 11 atoms in the primitive cell, and didn't keep that symmetry."]}, "run_times": {"this_property": ["r²SCAN relaxation in a fixed cell, 8 runs (22 atoms, 256 k-points, spin-polarised): from 96 s to 4.3 min (both of those: 5 steps) on 16 vCPUs, summing to 21 min."]}}